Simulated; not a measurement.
{"material": "amorphous SiO₂/largely crystalline HfO₂ with an oxide layer of 50% Ac and 50% P", "family": "dipole layers between amorphous silica and largely crystalline hafnia", "design": {"dopant": "P", "codopant": "Ac", "share": 50}, "added_cations_1e14_per_cm2": {"Ac": 3.63, "P": 3.63}, "method": "Learned potentials made this structure. NEP89 quenched the two films, and PET-MAD relaxed them, and then, with every mass set to 25 u, melted the middle of the stack at 5000 K, held it at 3200 K for 4.5 ps, cooled it to 1400 K in 9 ps and then to 100 K, and relaxed it. r²SCAN at 500 eV (PAW, Γ point, dipole correction) then relaxed it for up to 12 steps, towards 0.12 eV/Å. Atoms tagged 0 stayed where the potentials put them, and those tagged 2 moved as one body. The undoped stacks' and crystalline oxides' values were calculated beforehand in the DFT code, with the same PAW files. A threshold shift is the vacuum step of a blank, which is the same stack with a layer of HfO₂, less this stack's. In trials with P alone, no chain of bonds joined the silica to the hafnia in 3 of 16 cells. The shift of such a cell is that of two separate faces with the oxide between them, and not of a bonded gate stack.", "check_against_measurements": "This method missed its check: for six elements, differences between mean shifts were 0.32 V off, where 0.25 was allowed and predicting no change gives 0.44. That supports a large change's direction, and not its size. The other quantities are unchecked. No measured shift was compared for Ac. No measured shift was compared for P.", "limits": "There is no silicon channel, gate metal or fixed charge, and the layer was put at the interface by hand. The potentials have no explicit long-range electrostatics. PET-MAD's energies favour large dipoles more than r²SCAN's do, so it probably exaggerates differences between layers. The slab's free faces can set its gap. The melt's height is fixed by an assumed volume for each oxide, which the added thickness mostly repeats.", "note": "This is one small glass. Its step scatters from glass to glass by 0.6 to 1.2 V, depending on the layer, so only the mean of many is a prediction. A state's shares are as the DFT code divides it among the atoms, and another division would give other shares.", "zero_of_the_shifts": "The blank only adds HfO₂ to HfO₂, which should shift nothing, yet its vacuum step lies 0.26 ± 0.05 V from that of the stack with no layer, for an unknown cause. So the zero of these shifts is unsure by about that much, and those from the blank were mostly more negative than the measured ones.", "threshold_shift_of_all_cells_V": {"mean": -0.328, "standard_error": 0.091, "cells": 127, "mean_from_the_stack_with_no_layer": -0.067}, "r2SCAN": {"vacuum_step_hafnia_less_silica_eV": -0.32, "slab_gap_eV": 3.982, "highest_filled_state_shares": {"O": 0.94, "Si": 0.0, "Hf": 0.05, "Ac": 0.0, "P": 0.0}, "lowest_empty_state_shares": {"O": 0.7, "Si": 0.13, "Hf": 0.01, "Ac": 0.16, "P": 0.0}, "threshold_shift_V": -0.975, "largest_force_left_eV_per_angstrom": 0.038, "dopants": {"Ac": {"effective_coordination_number": 5.04, "oxygen_bond_angstrom": 2.499, "share_of_its_oxygens_on_Si": 0.26, "share_of_its_oxygens_on_Hf": 0.58}, "P": {"effective_coordination_number": 3.9, "oxygen_bond_angstrom": 1.537, "share_of_its_oxygens_on_Si": 0.0, "share_of_its_oxygens_on_Hf": 0.64}}, "Si_O_Si_bridges": 46, "oxygens_on_one_Si": 4, "O_O_bonds": 0}, "structure_from_the_learned_potentials": {"cell_angstrom": [10.5, 10.5, 30.0], "elements": "O O Si O O O O Si O O O Si O O O Si O Si Si O O O O O O O Si O Si Si O O O Si O O Si O Si O Si O O O O Si O O Si O Si O O O O Si O O Si O O Si Si O O Si Si O Si Si O O O O Hf O O O O O O O O O Hf Hf O Hf Hf O O Hf O Hf O O O Hf O Hf Hf O O O O O O Hf Hf O O O Hf Hf O O Hf O Hf O O Hf O O O Hf O O O O Hf Hf O Hf O O O Hf O O O O Hf Hf Ac O O O P Ac P O P O O O O O O O Ac P O Ac O O O O", "tags": "100010011000011001001011001001101010111110011001111100111000010011110011221211122212221211122112112121212221221112121211222212211112221121112121111111111111111111111111", "positions_angstrom": [[6.486, 9.123, 9.83], [10.329, 9.98, 5.375], [3.38, 1.358, 6.078], [6.757, 5.049, 8.272], [0.771, 9.286, 9.844], [6.169, 8.656, 5.575], [4.841, 9.188, 7.757], [3.862, 8.818, 11.825], [7.463, 3.383, 12.477], [3.032, 5.545, 5.15], [8.821, 7.913, 5.451], [7.364, 7.682, 6.118], [7.902, 3.769, 6.303], [8.35, 7.279, 10.176], [3.209, 2.145, 10.314], [0.332, 0.782, 6.193], [10.494, 8.426, 7.483], [4.216, 2.081, 9.052], [10.331, 9.633, 8.572], [9.469, 2.91, 8.299], [9.044, 4.323, 10.466], [4.723, 3.605, 8.899], [4.405, 6.08, 9.462], [5.34, 0.908, 9.34], [10.488, 4.592, 6.595], [1.016, 7.548, 5.184], [10.175, 3.57, 9.582], [3.54, 8.05, 5.812], [9.413, 3.357, 6.738], [3.374, 6.179, 10.74], [1.98, 2.533, 12.537], [0.295, 0.471, 7.797], [0.323, 2.431, 10.516], [10.304, 8.426, 5.853], [1.995, 6.956, 10.381], [1.853, 0.997, 5.758], [1.208, 8.25, 11.011], [4.105, 7.15, 11.856], [3.23, 3.083, 11.64], [5.717, 5.195, 13.391], [0.389, 2.309, 12.153], [9.912, 2.078, 5.871], [6.963, 6.157, 5.815], [6.142, 4.728, 10.819], [0.822, 4.61, 9.068], [3.625, 4.202, 5.916], [1.872, 6.428, 7.315], [2.236, 8.958, 12.067], [7.783, 8.413, 9.173], [3.98, 9.342, 10.278], [5.544, 4.905, 9.343], [10.074, 3.618, 12.765], [3.558, 1.579, 7.685], [3.666, 2.724, 5.226], [7.98, 7.877, 15.395], [5.123, 9.781, 9.238], [4.933, 9.361, 12.862], [4.324, 0.111, 5.611], [2.386, 6.914, 5.832], [5.187, 4.408, 6.283], [7.48, 7.823, 7.718], [8.81, 7.318, 11.754], [4.714, 9.126, 6.156], [2.556, 3.998, 7.139], [7.9, 8.402, 12.515], [8.79, 4.308, 12.065], [5.945, 4.092, 12.307], [3.068, 4.686, 11.32], [6.7, 4.818, 6.66], [1.29, 4.928, 7.551], [8.596, 5.867, 12.498], [8.807, 9.69, 9.116], [6.381, 5.768, 24.786], [1.131, 8.522, 23.025], [2.575, 1.918, 17.672], [1.122, 5.794, 22.834], [2.683, 0.243, 19.012], [1.988, 3.692, 16.831], [7.856, 2.908, 19.699], [4.635, 8.523, 23.014], [4.633, 0.548, 22.829], [6.381, 0.517, 24.781], [8.661, 8.124, 19.909], [2.878, 5.769, 24.78], [9.884, 9.641, 23.323], [8.129, 1.804, 24.418], [4.312, 2.676, 18.481], [8.13, 7.053, 24.416], [1.391, 0.956, 20.666], [3.155, 1.983, 20.933], [4.729, 5.294, 19.285], [4.631, 1.806, 24.412], [4.63, 3.272, 23.023], [4.45, 0.321, 20.611], [6.303, 4.624, 21.196], [9.881, 8.206, 24.85], [9.898, 9.174, 16.207], [7.873, 1.32, 20.9], [6.379, 8.209, 24.837], [4.566, 6.593, 20.81], [4.63, 7.058, 24.407], [1.72, 8.862, 17.127], [6.378, 2.958, 24.847], [5.815, 1.914, 20.735], [1.127, 3.269, 23.022], [9.878, 5.764, 24.786], [8.137, 8.518, 23.025], [4.982, 6.442, 17.562], [9.876, 4.388, 23.316], [9.877, 2.956, 24.843], [6.502, 7.275, 20.817], [2.991, 4.62, 21.168], [7.882, 5.801, 20.704], [2.877, 4.39, 23.316], [9.888, 1.844, 20.825], [2.884, 8.208, 24.837], [3.728, 9.47, 17.599], [9.884, 0.516, 24.794], [9.798, 3.399, 19.278], [2.745, 7.193, 21.025], [2.878, 2.958, 24.843], [2.884, 9.641, 23.312], [8.136, 0.542, 22.838], [4.632, 5.793, 22.83], [9.932, 4.798, 21.142], [1.129, 1.805, 24.414], [2.885, 0.517, 24.779], [6.849, 7.143, 18.116], [0.499, 7.516, 19.801], [6.237, 9.844, 21.18], [4.526, 3.444, 20.316], [6.381, 4.39, 23.317], [8.127, 3.265, 23.023], [1.128, 7.055, 24.414], [7.545, 9.686, 17.127], [0.772, 0.704, 16.889], [8.128, 5.793, 22.834], [1.359, 5.863, 20.722], [4.591, 8.01, 19.143], [2.79, 9.923, 21.298], [1.126, 0.546, 22.834], [10.317, 9.635, 18.607], [6.387, 9.641, 23.312], [6.698, 8.815, 19.302], [8.448, 5.591, 16.764], [8.758, 5.304, 19.017], [4.6, 8.098, 16.355], [1.089, 2.283, 19.095], [1.63, 5.116, 17.324], [6.919, 1.722, 17.753], [0.518, 9.766, 17.174], [10.293, 9.685, 21.021], [8.311, 9.276, 15.893], [10.379, 7.743, 11.795], [4.753, 2.946, 12.282], [8.089, 10.351, 14.823], [5.327, 10.346, 18.691], [10.038, 1.012, 12.553], [8.936, 3.148, 17.427], [0.444, 5.688, 16.578], [7.853, 0.239, 12.506], [10.072, 8.689, 19.88], [1.146, 4.94, 18.849], [5.759, 7.339, 14.234], [7.861, 0.193, 19.343], [6.044, 5.539, 16.178], [2.888, 5.98, 17.296], [3.67, 0.63, 16.569]]}, "structure_after_r2SCAN": {"cell_angstrom": [10.5, 10.5, 30.0], "elements": "O O Si O O O O Si O O O Si O O O Si O Si Si O O O O O O O Si O Si Si O O O Si O O Si O Si O Si O O O O Si O O Si O Si O O O O Si O O Si O O Si Si O O Si Si O Si Si O O O O Hf O O O O O O O O O Hf Hf O Hf Hf O O Hf O Hf O O O Hf O Hf Hf O O O O O O Hf Hf O O O Hf Hf O O Hf O Hf O O Hf O O O Hf O O O O Hf Hf O Hf O O O Hf O O O O Hf Hf Ac O O O P Ac P O P O O O O O O O Ac P O Ac O O O O", "tags": "100010011000011001001011001001101010111110011001111100111000010011110011221211122212221211122112112121212221221112121211222212211112221121112121111111111111111111111111", "positions_angstrom": [[6.475, 9.121, 9.82], [10.329, 9.98, 5.375], [3.38, 1.358, 6.078], [6.757, 5.049, 8.272], [0.772, 9.298, 9.834], [6.169, 8.656, 5.575], [4.841, 9.188, 7.757], [3.855, 8.867, 11.8], [7.464, 3.439, 12.498], [3.032, 5.545, 5.15], [8.821, 7.913, 5.451], [7.364, 7.682, 6.118], [7.902, 3.769, 6.303], [8.355, 7.303, 10.178], [3.232, 2.156, 10.33], [0.332, 0.782, 6.193], [10.494, 8.426, 7.483], [4.218, 2.084, 9.058], [10.331, 9.633, 8.572], [9.469, 2.91, 8.299], [9.021, 4.311, 10.455], [4.723, 3.605, 8.899], [4.401, 6.091, 9.428], [5.354, 0.919, 9.312], [10.488, 4.592, 6.595], [1.016, 7.548, 5.184], [10.174, 3.583, 9.587], [3.54, 8.05, 5.812], [9.413, 3.357, 6.738], [3.381, 6.217, 10.719], [2.001, 2.589, 12.542], [0.295, 0.471, 7.797], [0.363, 2.478, 10.517], [10.304, 8.426, 5.853], [1.992, 6.977, 10.362], [1.853, 0.997, 5.758], [1.21, 8.266, 11.008], [4.114, 7.203, 11.809], [3.249, 3.124, 11.646], [5.719, 5.279, 13.387], [0.415, 2.355, 12.161], [9.912, 2.078, 5.871], [6.963, 6.157, 5.815], [6.141, 4.754, 10.814], [0.806, 4.634, 9.058], [3.625, 4.202, 5.916], [1.872, 6.428, 7.315], [2.233, 8.986, 12.049], [7.778, 8.424, 9.176], [3.956, 9.385, 10.244], [5.537, 4.913, 9.345], [10.094, 3.671, 12.749], [3.558, 1.579, 7.685], [3.666, 2.724, 5.226], [7.957, 8.13, 15.459], [5.123, 9.795, 9.233], [4.918, 9.45, 12.815], [4.324, 0.111, 5.611], [2.386, 6.914, 5.832], [5.187, 4.408, 6.283], [7.48, 7.823, 7.718], [8.811, 7.369, 11.763], [4.714, 9.126, 6.156], [2.556, 3.998, 7.139], [7.915, 8.459, 12.519], [8.797, 4.343, 12.063], [5.946, 4.162, 12.326], [3.083, 4.718, 11.286], [6.7, 4.818, 6.66], [1.29, 4.928, 7.551], [8.616, 5.903, 12.47], [8.799, 9.7, 9.083], [6.4, 6.043, 24.856], [1.15, 8.797, 23.096], [2.572, 2.153, 17.715], [1.141, 6.069, 22.904], [2.692, 0.494, 19.073], [2.05, 3.958, 16.906], [7.883, 3.19, 19.788], [4.653, 8.799, 23.084], [4.652, 0.824, 22.899], [6.4, 0.793, 24.852], [8.691, 8.388, 19.963], [2.897, 6.044, 24.85], [9.902, 9.917, 23.393], [8.148, 2.08, 24.488], [4.298, 2.902, 18.576], [8.148, 7.329, 24.486], [1.416, 1.231, 20.728], [3.168, 2.253, 21.011], [4.769, 5.533, 19.344], [4.65, 2.082, 24.482], [4.648, 3.548, 23.093], [4.471, 0.592, 20.665], [6.311, 4.888, 21.271], [9.899, 8.482, 24.92], [9.891, 9.414, 16.269], [7.922, 1.597, 20.966], [6.397, 8.484, 24.908], [4.594, 6.838, 20.873], [4.649, 7.334, 24.477], [1.722, 9.098, 17.171], [6.397, 3.234, 24.917], [5.842, 2.17, 20.758], [1.145, 3.545, 23.093], [9.896, 6.04, 24.856], [8.155, 8.794, 23.095], [5.025, 6.706, 17.636], [9.895, 4.664, 23.386], [9.896, 3.232, 24.913], [6.534, 7.522, 20.895], [3.02, 4.894, 21.239], [7.91, 6.049, 20.763], [2.896, 4.665, 23.386], [9.92, 2.11, 20.897], [2.903, 8.484, 24.907], [3.734, 9.704, 17.667], [9.903, 0.792, 24.865], [9.809, 3.665, 19.312], [2.772, 7.446, 21.106], [2.897, 3.233, 24.913], [2.902, 9.916, 23.382], [8.155, 0.818, 22.908], [4.65, 6.069, 22.9], [9.95, 5.083, 21.228], [1.148, 2.08, 24.485], [2.904, 0.792, 24.85], [6.886, 7.385, 18.208], [0.535, 7.794, 19.876], [6.235, 10.091, 21.251], [4.541, 3.704, 20.396], [6.399, 4.665, 23.387], [8.146, 3.541, 23.093], [1.146, 7.331, 24.484], [7.552, 9.958, 17.187], [0.785, 0.943, 16.92], [8.147, 6.068, 22.904], [1.379, 6.133, 20.795], [4.615, 8.251, 19.222], [2.815, 10.195, 21.367], [1.145, 0.822, 22.904], [10.342, 9.895, 18.666], [6.406, 9.917, 23.382], [6.721, 9.069, 19.386], [8.505, 5.882, 16.818], [8.807, 5.573, 19.087], [4.623, 8.344, 16.433], [1.112, 2.531, 19.145], [1.68, 5.379, 17.408], [6.849, 1.989, 17.855], [0.525, 10.008, 17.218], [10.303, 9.949, 21.087], [8.299, 9.526, 15.953], [10.387, 7.756, 11.784], [4.763, 3.007, 12.292], [8.094, 10.577, 14.857], [5.337, 10.582, 18.759], [10.08, 1.051, 12.544], [8.97, 3.425, 17.501], [0.505, 5.945, 16.643], [7.864, 0.327, 12.537], [10.098, 8.959, 19.94], [1.19, 5.199, 18.925], [5.729, 7.463, 14.273], [7.872, 0.456, 19.428], [6.035, 5.821, 16.206], [2.933, 6.246, 17.388], [3.697, 0.856, 16.637]]}, "run_times": ["melt and quench of 2 cells with the learned potential PET-MAD, 64 runs (168 atoms): 2,144 to 7,727 s each on 4 vCPUs (AMD EPYC, Intel Xeon).", "r²SCAN relaxation, 127 runs (168 atoms): 392 to 2,006 s each on 16 vCPUs (AMD EPYC, Intel Xeon).", "HSE06 single point, 4 runs (168 atoms): 931 to 1,715 s each on 16 vCPUs (AMD EPYC, Intel Xeon)."]}